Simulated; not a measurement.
{"title": "I* + H* → HI(g), at two top atoms that face each other across a trough (Ge–I and Ge–H) on otherwise H-covered Si(110)", "sort": "recombinative desorption", "process": "epitaxy on Si from the vapour, or its doping, pretreatment or contamination", "equation": "I* + H* → HI(g)", "surface": "H-covered Si(110): unreconstructed. Each dangling bond bears H, except at the reacting site. The site is two top atoms that face each other across a trough (Ge and Ge), of which the first bears I and the second H. In the equation, * marks a group on the surface.", "series": [{"series": "recombinative desorption, as the reaction changes (crystal: Si; face: (110); cover of the other sites: H; site: two top atoms that face each other across a trough; site's atoms: Ge and Ge)", "what_changes": "the reaction", "here": "I* + H* → HI(g), at two top atoms that face each other across a trough (Ge–I and Ge–H)"}, {"series": "recombinative desorption, as the site changes (reaction: I* + H* → HI(g); crystal: Si; face: (110); cover of the other sites: H; site's atoms: Ge and Ge)", "what_changes": "the site", "here": "at two top atoms that face each other across a trough (Ge–I and Ge–H)"}, {"series": "recombinative desorption, as the site's atoms change (reaction: I* + H* → HI(g); crystal: Si; face: (110); cover of the other sites: H; site: two top atoms that face each other across a trough)", "what_changes": "the site's atoms", "here": "at two top atoms that face each other across a trough (Ge–I and Ge–H)"}], "method": {"slab": "The slab has 5 atomic layers, and was built at the bulk's r²SCAN+rVV10 lattice constants. Its lowest layer is held, as is the underside's ending of H. The top's reconstruction and cover were chosen, and weren't tested against others. For this record DFT relaxed all but the 24 held atoms of the slab's 84 (Ge₂Si₅₈H₂₃I), in a periodic cell of 11.53 by 10.87 Å at 90° (1.25 nm²) that is 25 Å high.", "dft": "Plane-wave PAW DFT in our DFT code, with a cutoff of 510 eV (around which the plane waves fade out), a 2×2 mesh of k-points shifted from Γ by 0.5 and 0.5 of a step, Gaussian smearing of 0.02 eV and a dipole correction. Each gas is one molecule in a box, at the same cutoff. Structures were converged on r²SCAN+rVV10's own forces, to 0.03 eV/Å unless a doubt says otherwise, by our optimiser, in which a learned potential only chooses the next point. Each energy is then a single point with a search for lower electronic states, magnetic ones included. The values in HSE06-D3(BJ), rev-vdW-DF2 and RPBE are such single points on r²SCAN+rVV10's structures, and not those methods' own minima or saddles. RPBE has no dispersion term, so can put a state that dispersion binds, as it does a large adsorbed molecule, far too high.", "search": "Paths were searched with the potential PET-MAD (PET-MAD-S 1.6, learned from r²SCAN without spin), with D3(BJ) added. From 1 choice of reacting atoms it relaxed 80 poses with the bonds half made, tried to climb from 1 of them to saddles, and drove the bonds from 10 other starts, and found 10 paths, repeats included. One of the lowest paths was then tried in DFT. A lower path, or another reaction altogether, may exist.", "zero_point_terms": "They are harmonic, from the vibrations of 14 atoms at and around the reacting bonds, with all the others held. Each is for r²SCAN+rVV10's own states, and needn't suit a method whose value is between others."}, "known_errors": ["This sort of step missed our check against measurements. Against 6 measured barriers to the desorption of H₂ from Si, Ge and diamond, and of HCl and HBr from Ge, with zero-point terms added and the lowest of our mechanisms for each, r²SCAN+rVV10 was off by 0.33 eV on average (15% of their mean size), and too high in 4. On the same structures the error was 0.34 eV (15%) in HSE06-D3(BJ), 0.43 eV (19%) in rev-vdW-DF2, 0.49 eV (21%) in RPBE. Of 8 differences over 0.3 eV between those cases, r²SCAN+rVV10 had the right sign in 8, and was off by 0.63 eV (39%) on average. Most of the references rest on desorption peaks with an assumed prefactor, and are uncertain by about 15%. The largest misses, on diamond, are each for one mechanism. ", "In 94 random steps of this kind, a second search with two to four times the tries found a path more than 0.1 eV lower, or one with no barrier, in 6, where barriers averaged 1.0 eV. Six slower ones hadn't ended, and neither search can find a mechanism that wasn't among its routes.", "On our structures, mostly of non-metals, VASP's single points repeated 133 of r²SCAN+rVV10's barriers to 0.008 eV on average (1% of their mean size), and 159 reaction energies to 0.012 eV (1%). A finer k-mesh moved such values by under 0.01 eV on average (under 1%), and by 0.17 eV at most.", "Energies are electronic ones, extrapolated to no smearing, with no zero-point, thermal or entropy terms and no spin–orbit coupling. They hold for this slab and coverage, and the slab's size wasn't varied for this case."], "reacting_bonds": {"site_and_mechanism": "the two groups join and leave", "bonds_to_form": ["I83–H84"], "bonds_to_break": ["Ge8–H84"], "bonds_free_to_break_or_stay": ["Ge5–I83"]}, "outcome": "No saddle was found. The atoms were dragged into the product's bonding, and fell out of it when they were let go. So as far as it was followed, the step needs only the rise to the products apart. The rest of the way to the gas wasn't calculated.", "values": [{"quantity": "rise with no saddle", "definition": "The energy of the products apart less that of the surface before the step. r²SCAN+rVV10 found no saddle on the way. The other methods didn't test for one.", "eV": {"r²SCAN+rVV10": 2.66, "HSE06-D3(BJ)": 2.83, "rev-vdW-DF2": 2.53, "RPBE": 2.0}, "agreement": "The slab's 3 methods with dispersion span 0.30 eV, or 11% of r²SCAN+rVV10's value.", "zero_point_term_to_add_eV": {"r²SCAN+rVV10": -0.09}}, {"quantity": "reaction energy", "definition": "The energy of the products apart less that of the surface before the step. It's negative where the step releases energy. The surface after is the lowest of 3 relaxed forms.", "eV": {"r²SCAN+rVV10": 2.66, "HSE06-D3(BJ)": 2.83, "rev-vdW-DF2": 2.53, "RPBE": 2.0}, "agreement": "The slab's 3 methods with dispersion agree on the sign, and span 0.30 eV, or 11% of r²SCAN+rVV10's value. RPBE, without dispersion, has the same sign as r²SCAN+rVV10.", "zero_point_term_to_add_eV": {"r²SCAN+rVV10": -0.09}}], "states": {"about": "All of these are r²SCAN+rVV10's, unless a key names another method. An atom's number is its place in the cell, and a bonded neighbour is any atom within about 1.3 times the sum of the covalent radii, which at a saddle can be a mere contact. Energies count from the surface before the step, with any arriving gas far away. Stiff vibrations are the harmonic ones above 1300 cm⁻¹, of the atoms around the reacting bonds alone. Bader's charges are left out where their basins were doubtful, and on a slab with covalent bonds between like atoms, where their signs can mislead. Löwdin's are on another scale, and are too positive by the electrons that their orbitals miss, as their mean shows. Atoms' moments are Hirshfeld's. A slab's gap and edges are those of the whole thin slab at its k-points, surface states and underside included, so they aren't the material's own. Those points omit Γ, so they can overstate even the slab's gap, and serve only to compare states. Where a molecule has no bound empty level, its LUMO is a state of its box. The dipole is the whole cell's, and is positive where its positive end is on top.", "in_order": [{"state": "the surface before the step", "is": "a minimum", "energy_eV": 0.0, "lengths_Å": {"I83–H84": 3.13, "Ge8–H84": 1.53, "Ge5–I83": 2.57}, "stiff_vibrations_per_cm": [2091, 2153, 2154, 2164, 2167], "bonded_neighbours_Å": {"Ge5": "Si3 2.37, Si2 2.37, Si17 2.40, I83 2.57", "Ge8": "H84 1.53, Si10 2.37, Si11 2.38, Si20 2.39", "I83": "Ge5 2.57", "H84": "Ge8 1.53"}, "loewdin_charges_e": {"Ge5": 0.07, "Ge8": 0.02, "I83": -0.14, "H84": -0.01, "mean of all atoms": 0.04}, "gap_eV": {"r²SCAN+rVV10": 2.03, "HSE06-D3(BJ)": 2.47}, "band_edges_from_the_vacuum_eV": {"r²SCAN+rVV10": {"highest_filled": -5.53, "lowest_empty": -3.5}, "HSE06-D3(BJ)": {"highest_filled": -5.77, "lowest_empty": -3.3}}, "dipole_e_Å": -0.18}, {"state": "the path's start", "is": "a minimum", "energy_eV": 0.0, "lengths_Å": {"I83–H84": 3.13, "Ge8–H84": 1.53, "Ge5–I83": 2.57}}, {"state": "the path's end", "is": "no minimum, but the point to which the atoms were dragged", "energy_eV": 2.49, "lengths_Å": {"I83–H84": 1.61, "Ge8–H84": 3.62, "Ge5–I83": 4.16}}, {"state": "the surface after the step", "is": "a minimum", "stiff_vibrations_per_cm": [2149, 2151, 2154, 2159], "bonded_neighbours_Å": {"Ge5": "Si2 2.37, Si3 2.37, Si17 2.37", "Ge8": "Si11 2.37, Si10 2.37, Si20 2.37"}, "loewdin_charges_e": {"Ge5": -0.06, "Ge8": -0.06, "mean of all atoms": 0.04}, "moments_muB": {"cell": 0.0, "Ge8": -0.53, "Ge5": 0.53}, "gap_eV": {"r²SCAN+rVV10": 1.02, "HSE06-D3(BJ)": 1.4}, "band_edges_from_the_vacuum_eV": {"r²SCAN+rVV10": {"highest_filled": -5.06, "lowest_empty": -4.03}, "HSE06-D3(BJ)": {"highest_filled": -5.23, "lowest_empty": -3.83}}, "dipole_e_Å": -0.03}, {"state": "the leaving gas", "is": "a molecule of HI", "lengths_Å": {"I83–H84": 1.61}, "stiff_vibrations_per_cm": [2319], "bonded_neighbours_Å": {"I83": "H84 1.61", "H84": "I83 1.61"}, "loewdin_charges_e": {"I83": -0.04, "H84": 0.11, "mean of all atoms": 0.04}, "homo_lumo_gap_eV": {"r²SCAN+rVV10": 5.62, "HSE06-D3(BJ)": 6.2}}]}, "structures": {"about": "Positions in Å of the reacting groups and the atoms that hold them, with the vacuum along +z. The slab is periodic in its plane, so two bonded atoms may be printed a cell apart. The minima and saddles are r²SCAN+rVV10's.", "the path's start": "Si2 3.79 1.30 14.88; Si3 7.75 1.30 14.88; Ge5 5.77 2.61 14.86; Ge8 3.83 6.84 14.92; Si10 1.88 8.20 14.88; Si11 5.80 8.17 14.91; Si17 5.77 4.11 12.99; Si20 3.84 5.44 12.99; I83 5.78 3.76 17.16; H84 3.78 5.95 16.17", "the surface after the step": "Si2 3.81 1.35 14.90; Si3 7.71 1.36 14.90; Ge5 5.76 2.70 14.88; Ge8 3.85 6.81 14.88; Si10 1.90 8.15 14.90; Si11 5.80 8.16 14.90; Si17 5.77 4.09 12.95; Si20 3.84 5.42 12.95"}, "run_times": ["relaxations with the learned potential PET-MAD and D3(BJ) (84 atoms): 24 s on 8 vCPUs (AMD EPYC).", "search for the step's paths with the learned potential PET-MAD and D3(BJ) (84 atoms): 239 s on 16 vCPUs (Intel Xeon).", "r²SCAN+rVV10 relaxation in our DFT code, with the learned potential PET-MAD choosing the steps, 6 runs (82 to 84 atoms): 84 to 215 s each on 16 vCPUs (AMD EPYC, Intel Xeon).", "r²SCAN+rVV10 single point in our DFT code, with a search for lower electronic states, 9 runs (82 to 84 atoms): 62 to 399 s each on 16 vCPUs (AMD EPYC, Intel Xeon Platinum 8259CL).", "r²SCAN+rVV10 search for saddles and their ends in our DFT code, with the learned potential PET-MAD choosing the steps (84 atoms): 5,031 s on 16 vCPUs (Intel Xeon).", "r²SCAN+rVV10 relaxation of a molecule in our DFT code, with the learned potential PET-MAD choosing the steps (2 atoms): 14 s on 8 vCPUs (AMD EPYC).", "r²SCAN+rVV10 single point of a molecule in our DFT code, with a search for lower electronic states (2 atoms): 20 s on 8 vCPUs (AMD EPYC 9755).", "rev-vdW-DF2 single point of a molecule in our DFT code, with a search for lower electronic states (2 atoms): 11 s on 8 vCPUs (AMD EPYC).", "RPBE single point of a molecule in our DFT code, with a search for lower electronic states (2 atoms): 7 s on 8 vCPUs (AMD EPYC).", "HSE06-D3(BJ) single point of a molecule in our DFT code, with a search for lower electronic states (2 atoms): 15 s on 8 vCPUs (AMD EPYC).", "rev-vdW-DF2 single point in our DFT code, with a search for lower electronic states, 2 runs (82 to 84 atoms): 212 to 261 s each on 16 vCPUs (Intel Xeon).", "RPBE single point in our DFT code, with a search for lower electronic states, 2 runs (82 to 84 atoms): 84 to 127 s each on 16 vCPUs (Intel Xeon).", "HSE06-D3(BJ) single point in our DFT code, with a search for lower electronic states, 2 runs (82 to 84 atoms): 14 to 19 s each on one H100.", "r²SCAN+rVV10 force constants by finite differences in our DFT code, 2 runs (82 to 84 atoms): 1,885 to 3,031 s each on 16 vCPUs (Intel Xeon).", "r²SCAN+rVV10 force constants by finite differences in our DFT code (2 atoms): 50 s on 8 vCPUs (AMD EPYC 9755)."]}